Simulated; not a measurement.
{"formula": "TiSi2O6", "space_group": "C2/c", "property": "large polarons", "method": {"name": "r²SCAN, by Fröhlich's model and Feynman's solution of it, from the band masses, the Born charges and the vibrations at Γ", "program": "dft", "known_error": "In our tests on six simple semiconductors and halides, the electrons' coupling lay within 20% of the value that follows from measurements in five (listed by Devreese, arXiv:cond-mat/0004497) and was half of it in CuCl (whose measured phonon we took from memory), and holes, edges of d or f bands and compounds of Pb, Bi or Po weren't tested."}, "notes": ["Masses are in electron masses, at the polar phonons' energy from each band edge, and α is the Fröhlich coupling. The model leaves out short-range forces, which can trap a carrier whatever its α.", "Here k is in the reciprocal vectors of the cell that is given.", "The remaining notes are on the crystal's structure and ground state.", "In a wide-gap oxide of Ti, V, Nb, Ta, Mo or W, the gap in r²SCAN is typically 0 to 15% below the measured edge of absorption, by our tests."], "values": {"electron_frohlich_coupling": 7.66, "electron_polaron_binding_meV": null, "electron_polaron_mass_m_e": null, "hole_frohlich_coupling": null, "hole_polaron_binding_meV": null, "hole_polaron_mass_m_e": null, "mean_longitudinal_polar_phonon_meV": 96}, "structure": {"cell": {"a": 9.615, "b": 8.729, "c": 5.312, "beta": 109.93}, "sites": [["Ti", "4e", 0, 0.1083, 0.25], ["Si", "8f", 0.2017, 0.4164, 0.2499], ["O", "8f", 0.1166, 0.0697, 0.6332], ["O", "8f", 0.1397, 0.2422, 0.2226], ["O", "8f", 0.1419, 0.4931, 0.9574]], "relaxed_in": "r²SCAN", "starting_structure": "a calculated one from the Materials Project"}, "ground_state": {"method": "r²SCAN", "program": "dft", "energy_above_hull_meV_per_atom": 24, "magnetic_order": "none"}, "notes_on_the_results": {"notes": ["ε∞ is 3.39 and ε₀ is 8.82, and 1/ε∞ − 1/ε₀, as a mean over directions, is 0.181. The longitudinal polar modes that screen most lie between 55 and 148 meV.", "Electrons, at a point near k = (0, 0.42, 0): the conductivity mass is 9.9, and α uses ⟨√m⟩² = 12. Summed over the polar modes, α is 7.66, and with a mean phonon of 96 meV the length √(ħ/2mω) is 1.8 Å. The polaron is bound by 877 meV, and its mass is 350. By direction and band, the masses run from about 7.7 to 42 or more, so one mass stands for them only roughly. The polaron's binding and mass count as no value, since so strongly coupled a carrier may well trap itself and hop, which a large polaron's model doesn't describe.", "Holes, at Γ: the conductivity mass is 2.6, and α uses ⟨√m⟩² = 3.4. Summed over the polar modes, α is 4.11, and with a mean phonon of 96 meV the length √(ħ/2mω) is 3.4 Å. The polaron is bound by 419 meV, and its mass is 13. With the band's anisotropy, the coupling is taken to add to the polaron's mass as α = 5.52 would in a round band. By direction and band, the masses run from about 1.3 to 34 or more, so one mass stands for them only roughly. The polaron's mass is unsure, since at so strong a coupling it rises steeply with any error in α, and the carrier may trap itself. None of these numbers for the holes counts as a value, since in r²SCAN another valley at the zone-boundary point k = (1, 0, 0), or a flat stretch of the band, lies within 0.05 eV of their edge, and the model leaves that out."]}, "run_times": {"this_property": ["r²SCAN DFPT Γ-point phonons, permittivity and Born charges with their ground state (18 atoms, 48 k-points, further k-points of its own for the field's response): 4 s on one H100 GPU.", "r²SCAN single point with band energies, 2 runs (18 atoms, 48 k-points): 7 s (bands at 197 k-points) and 7 s (bands at 105 k-points) on 16 vCPUs (AMD EPYC).", "r²SCAN single point with band energies, 3 runs (18 atoms, 48 k-points): from 6 s to 25 s (both of those: bands at 5 k-points) on 4 vCPUs, summing to 41 s.", "Together these used 6.5 vCPU-minutes and 4 s of an H100."]}}